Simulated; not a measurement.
{"formula": "C9H11NO6S", "space_group": "P-1", "property": "effective masses", "method": {"name": "r²SCAN+rVV10 without spin–orbit coupling or phonons, as the bare bands' conductivity masses, averaged over each edge's carriers at 300 K", "program": "The DFT code and BoltzTraP2 26.3.1"}, "notes": ["A carrier's mass is the harmonic mean over directions.", "The distance to the next band is the least at one k-point, among the states within 0.1 eV of the edge.", "A density-of-states mass gives the effective density of states at 300 K, and can lie under the conductivity mass where a band isn't parabolic.", "Values are capped at 50 mₑ. A heavier mass is only rough, and the interpolation's noise can make it far too light.", "Coordinates of k are in the reciprocal axes of the conventional cell.", "The remaining notes are on the crystal's structure and ground state.", "In a crystal of molecules, the gap in r²SCAN+rVV10 was typically 35 to 45% narrower than by G₀W₀ in our tests."], "structure": {"cell": {"a": 6.453, "b": 8.016, "c": 10.714, "alpha": 100.18, "beta": 102.31, "gamma": 106.64}, "sites": [["C", "2i", 0.0327, 0.195, 0.2474], ["C", "2i", 0.0575, 0.3662, 0.2275], ["C", "2i", 0.1025, 0.1775, 0.3733], ["C", "2i", 0.1979, 0.3302, 0.4817], ["C", "2i", 0.2225, 0.5016, 0.4556], ["C", "2i", 0.2704, 0.3203, 0.6129], ["C", "2i", 0.3219, 0.6612, 0.5593], ["C", "2i", 0.364, 0.476, 0.7126], ["C", "2i", 0.3898, 0.6454, 0.6869], ["H", "2i", 0.0037, 0.3904, 0.1316], ["H", "2i", 0.0408, 0.9194, 0.8373], ["H", "2i", 0.0875, 0.0455, 0.3904], ["H", "2i", 0.1582, 0.6333, 0.3084], ["H", "2i", 0.1832, 0.262, 0.9217], ["H", "2i", 0.257, 0.191, 0.6336], ["H", "2i", 0.2809, 0.1553, 0.0142], ["H", "2i", 0.4242, 0.4715, 0.8139], ["H", "2i", 0.4186, 0.9184, 0.6066], ["H", "2i", 0.4629, 0.698, 0.0466], ["H", "2i", 0.4653, 0.7663, 0.7671], ["O", "2i", 0.0881, 0.7674, 0.1959], ["O", "2i", 0.2327, 0.9488, 0.0552], ["O", "2i", 0.3062, 0.6682, 0.0639], ["O", "2i", 0.3179, 0.2683, 0.9875], ["O", "2i", 0.3452, 0.8176, 0.5259], ["O", "2i", 0.4919, 0.9301, 0.25], ["N", "2i", 0.1502, 0.5107, 0.3288], ["S", "2i", 0.2808, 0.8399, 0.1454]], "relaxed_in": "r²SCAN+rVV10", "starting_structure": "a measured one from the Crystallography Open Database"}, "values": {"electron_mass_mₑ": 17, "electron_masses_by_direction_mₑ": {"along a": 5.8, "at 10° from the normal to the ac plane": "over 50", "at 4° from the normal to the ab plane": "over 50"}, "electron_density_of_states_mass_mₑ": 12, "effective_density_of_conduction_states_at_300_K_per_cm3": 1.1e+21, "conduction_bottom_at": "zone-boundary point k = (0.5, 0, −0.5)", "distance_to_the_next_conduction_band_eV": 0.17, "hole_mass_mₑ": 16, "hole_masses_by_direction_mₑ": {"along a": 5.3, "at 15° from the normal to the ac plane": "over 50", "normal to the ab plane": "over 50"}, "hole_density_of_states_mass_mₑ": 13, "effective_density_of_valence_states_at_300_K_per_cm3": 1.2e+21, "valence_top_at": "zone-boundary point k = (0, 0.5, 0)", "distance_to_the_next_valence_band_eV": 0.17}, "ground_state": {"method": "r²SCAN+rVV10", "program": "dft", "energy_above_hull_meV_per_atom": 162, "magnetic_order": "none"}, "notes_on_the_results": {"notes": ["Electrons, whose edge lies at the zone-boundary point k = (0.5, 0, −0.5): 5.75 mₑ along a, 340 at 10° from the normal to the ac plane and 1000 at 4° from the normal to the ab plane, with a harmonic mean of 16.9. Their density-of-states mass, with all bands and valleys, is 12.1 mₑ. At the edge's own wavevector, the next band lies 0.26 eV higher. Among the states within 0.1 eV of the edge, that vertical distance falls to about 0.17 eV.", "Holes, whose edge lies at the zone-boundary point k = (0, 0.5, 0): 5.31 mₑ along a, 350 at 15° from the normal to the ac plane and 12000 normal to the ab plane, with a harmonic mean of 15.7. Their density-of-states mass, with all bands and valleys, is 13.0 mₑ. At the edge's own wavevector, the next band lies 0.42 eV lower. Among the states within 0.1 eV of the edge, that vertical distance falls to about 0.17 eV.", "The remaining notes are on the crystal's structure and ground state.", "Its volume ends 6% smaller than in the measured structure from which it began. The calculation leaves out thermal and zero-point expansion."], "on_the_method": {"known_error": "We have no test on crystals of molecules or on bands as narrow as its electrons' and holes', whose masses depend strongly on the functional, and whose real carriers often hop as small polarons."}}, "run_times": {"this_property": ["r²SCAN+rVV10 single point with band energies, 5 runs (56 atoms, 24 k-points): from 35 s (bands at 62 k-points) to 1.8 min (bands at 320 k-points) on 16 vCPUs (Intel Xeon), summing to 5.1 min.", "BoltzTraP2, band interpolation and Boltzmann transport (56 atoms, 4 bands, 393 irreducible k-points): 6 s on 4 vCPUs (AMD EPYC).", "Together these used 83 vCPU-minutes."]}}